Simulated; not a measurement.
{"molecule": "SiCl3(OAc)", "what": "The cross section and rate for the ionisation of (acetato)trichlorosilane by electrons, with its polarisability, in the gas", "formula": "C2H3Cl3O2Si", "ligands": {"OAc": "acetato"}, "about": "Each species is calculated as one molecule in vacuum, in its lowest form found. Molecules are chosen to fill series, and some have never been made.", "series": ["The ions of MCl3(OAc), in the gas", "The ions of Si(OAc)X3, in the gas", "The ions of SiCl3X, in the gas"], "method": {"structure": "The lowest form found of the neutral, a singlet, from starts that the learned potential OrbMol-v2 proposed. It was relaxed in ωB97X-D3(BJ), in PySCF.", "cross_section": "The binary-encounter-Bethe (BEB) model of Kim and Rudd (Phys. Rev. A 50, 3954), a formula with no fitted constant, on the binding and kinetic energies of Hartree–Fock orbitals from PySCF 2.15.1. Those are in def2-TZVP. The level with the largest share (87%) of the orbital that ωB97X-D3(BJ)'s ion lacks is moved to ωB97M-V's vertical ionisation energy, as is any that lies above that, and the others keep Hartree–Fock's energies, which are often too deep. The rates depend strongly on those levels, so they're rougher than the peak. It's the total over all the ions that a collision gives, but leaves out excitation followed by autoionisation. Orbitals of like energies are listed together. Atoms beyond Ne have that basis uncontracted, and SBKJC core potentials, after Huo and Kim (Chem. Phys. Lett. 319, 576). Ionisation from those cores is left out.", "on_G₀W₀'s_levels": "The same sum, on ωB97X-D3(BJ)'s orbitals in that basis, with their binding energies from PySCF's G₀W₀ (density-fitted, by analytic continuation), and with no level moved. Each estimates a band of the photoelectron spectrum, without spin–orbit coupling, though beyond about 20 eV a real band often breaks up into satellites. Levels that DFT puts deeper than 40 eV only keep DFT's energies, and are marked so. A level's make-up is Löwdin's, in the free atoms' orbitals.", "dipole_and_polarisability": "ωB97M-V without its VV10 term, in PySCF, with all electrons in x2c-TZVPPall and diffuse functions. The polarisability is the electronic part alone, from the dipole in small static fields."}, "checks_against_measurements": ["On 13 measured peak cross sections of main-group molecules (etchants, CO2 and halides of Si, Ga, Ge and Sn), BEB on Hartree–Fock's levels is off by a mean of 1.54 Å² (20.6%), and it misses the limits that were set beforehand (20% in values, 50% in their differences, and 85% of those with the right sign). Its mean signed error is -9.8%, and its largest is 3.71 Å². Its differences between related molecules are 38% off, and 10 of the 11 that are clearly not zero have the right sign. On those 13, BEB on G₀W₀'s levels is off by 22.7%, and misses the limits too. On 7 more (alcohols, oxides of nitrogen and C2H2), which are too few to judge, the two are off by 12.5% and 20.6%, or 16.1% and 19.5% with a rough value for SiMe4.", "The rates, and the cross sections away from the peak, aren't checked.", "On 240 measured photoelectron bands up to 20 eV, of 50 small closed-shell molecules with no metal (matched in order), G₀W₀ is off by a mean of 0.24 eV (1.6%) and at most 1.0 eV, which passes the limit of 3% that was set beforehand. On 58 measured first bands of closed shells, many with heavy atoms, G₀W₀ is off by a mean of 0.15 eV (1.3%) and at most 0.5 eV, which passes the limit of 3% that was set beforehand. Radicals' aren't checked.", "On 16 measured polarisabilities (of hydrides, halides, three metallocenes and OsO4), ωB97M-V is off by a mean of 0.31 Å³ (3.6%), which passes the limit of 6% that was set beforehand, as do its trends. It had no case like this one, so this counts as unchecked."], "vertical_ionisation_energy_eV": {"ωB97M-V": 10.89, "PBE0-D3(BJ)": 10.63, "r²SCAN-D4": 10.28, "B2GP-PLYP-D3(BJ)": 11.0, "CCSD(T)": 11.06}, "Hartree–Fock_orbitals_[binding_eV,kinetic_eV,electrons]": [[12.6, 25.3, 2], [12.8, 54.0, 2, "moved to the ionisation energy"], [13.0, 26.3, 2], [13.0, 29.2, 2], [13.8, 25.1, 2], [13.8, 29.0, 2], [13.9, 49.3, 2], [14.1, 31.3, 2], [15.4, 31.1, 2], [15.4, 36.9, 2], [15.8, 31.7, 2], [16.3, 27.6, 2], [16.4, 37.7, 2], [18.2, 30.5, 2], [18.5, 40.4, 2], [19.3, 44.6, 2], [19.7, 56.5, 2], [23.2, 49.0, 2], [28.3, 39.3, 2], [30.2, 14.9, 4], [31.4, 13.5, 2], [37.6, 76.3, 2], [40.3, 67.8, 2], [308.4, 436.0, 4], [560.4, 794.4, 4]], "BEB_cross_section_Å²": {"12 eV": 0.0851, "15 eV": 1.09, "20 eV": 4.66, "30 eV": 10.5, "50 eV": 15.8, "70 eV": 17.2, "100 eV": 17.1, "200 eV": 13.9, "500 eV": 8.25, "1000 eV": 5.02}, "its_peak": {"eV": 81, "Å²": 17.3}, "BEB_rate_coefficient_for_Maxwellian_electrons_m³_per_s": {"kT = 2 eV": {"value": 1.6e-16, "with_the_methods'_highest_and_lowest_ionisation_energies": [1.6e-16, 1.8e-16]}, "kT = 3 eV": {"value": 1.9e-15, "with_the_methods'_highest_and_lowest_ionisation_energies": [1.8e-15, 2e-15]}, "kT = 5 eV": {"value": 1.6e-14, "with_the_methods'_highest_and_lowest_ionisation_energies": [1.6e-14, 1.7e-14]}, "kT = 10 eV": {"value": 1e-13, "with_the_methods'_highest_and_lowest_ionisation_energies": [1e-13, 1e-13]}}, "on_G₀W₀'s_levels": {"G₀W₀_levels_[binding_eV,kinetic_eV,electrons,make-up]": [[11.3, 63.9, 2, "80% O 2p"], [12.0, 25.7, 2, "99% Cl 3p"], [12.2, 31.4, 2, "84% Cl 3p"], [12.3, 27.5, 2, "94% Cl 3p"], [12.8, 53.7, 2, "71% O 2p"], [13.0, 24.0, 2, "96% Cl 3p"], [13.1, 29.7, 4, "80% Cl 3p"], [14.1, 42.7, 2, "40% Cl 3p, 36% O 2p"], [14.4, 34.3, 2, "31% C 2p, 25% Cl 3p"], [14.9, 29.9, 2, "34% C 2p, 29% Cl 3p"], [15.2, 31.9, 2, "37% Cl 3p, 23% C 2p"], [15.3, 25.3, 2, "50% Cl 3p"], [16.7, 47.2, 2, "42% O 2p, 21% Cl 3p"], [16.9, 38.1, 2, "42% O 2p, 41% C 2p"], [17.3, 42.6, 2, "36% C 2p, 35% O 2p"], [17.6, 40.5, 2, "32% Cl 3p, 23% O 2p"], [20.8, 47.6, 2, "46% O 2p"], [24.9, 40.2, 2, "46% C 2s, 22% H 1s"], [25.7, 15.1, 4, "84% Cl 3s"], [26.7, 13.8, 2, "73% Cl 3s"], [31.9, 77.2, 2, "65% O 2s, 24% C 2p"], [34.3, 67.8, 2, "56% O 2s, 22% C 2s"], [282.1, 435.5, 4, "99% C 1s", "DFT's"], [523.8, 793.8, 4, "100% O 1s", "DFT's"]], "BEB_cross_section_Å²": {"12 eV": 0.047, "15 eV": 1.65, "20 eV": 5.98, "30 eV": 12.5, "50 eV": 18.2, "70 eV": 19.5, "100 eV": 19.2, "200 eV": 15.4, "500 eV": 9.07, "1000 eV": 5.5}, "its_peak": {"eV": 78, "Å²": 19.6}, "BEB_rate_coefficient_for_Maxwellian_electrons_m³_per_s": {"kT = 2 eV": 2.2e-16, "kT = 3 eV": 2.5e-15, "kT = 5 eV": 2e-14, "kT = 10 eV": 1.2e-13}, "agreement": "Its first level, at 11.26 eV, is 3% above ωB97M-V's vertical ionisation energy. Its peak is 13% above that on Hartree–Fock's levels, and its rate at kT = 3 eV is 33% above theirs."}, "in_ωB97M-V": {"dipole_moment_D": 2.52, "mean_polarisability_Å³": 13.7}, "atoms_in_ωB97X-D3(BJ)_Å": "Si 0.000 0.000 0.000; Cl -1.030 -1.576 -0.716; Cl 1.247 0.689 -1.430; Cl -1.251 1.476 0.561; O -0.648 -1.132 2.596; C 0.523 -0.967 2.410; C 1.635 -1.278 3.366; O 0.998 -0.445 1.238; H 2.324 -1.987 2.902; H 2.195 -0.365 3.579; H 1.223 -1.694 4.283", "run_times": ["ωB97X-D3(BJ) relaxations of a neutral species, with its vibrations, and its single points in four functionals and with spin–orbit coupling, and its ions at that structure, its Hartree–Fock orbitals and its dipole in small fields, in PySCF (11 atoms): 1,159 s on 8 vCPUs (AMD EPYC).", "ωB97X-D3(BJ) single points of a neutral and its cation, with the neutral's Hartree–Fock orbitals and G0W0 levels, in PySCF (11 atoms): 211 s on 8 vCPUs (AMD EPYC)."]}